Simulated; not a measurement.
{"formula": "FrS3", "space_group": "P-1", "property": "electric field gradients and quadrupole couplings", "method": {"name": "r²SCAN+rVV10", "program": "dft", "known_error": "In our tests on 74 crystals, 83 quadrupole couplings of various elements lay typically 10% from the measured ones, and within 25% four times in five, though small ones can be far off."}, "notes": ["The gradients are for atoms at rest. Vzz is the tensor's principal value of largest size. A coupling is the size of eQVzz/h, for the isotope's tabulated quadrupole moment Q (Stone, IAEA, INDC(NDS)-0833, 2021). A site's number counts its element's sites in the structure's order.", "We haven't compared a gradient at Fr1 and Fr2 with measurement, so the known error doesn't cover it.", "The values leave out spin–orbit coupling.", "The remaining notes are on the crystal's structure and ground state.", "Nearly all the compounds of Fr from which the hull is built are copies of like elements' compounds, so a missing competing phase is likelier than usual.", "The gap in r²SCAN+rVV10 is typically 20 to 30% too narrow, by our tests."], "caution": "Some of these results are doubtful; see the notes after them.", "structure": {"cell": {"a": 4.658, "b": 9.211, "c": 11.81, "alpha": 85.35, "beta": 84.91, "gamma": 89.64}, "sites": [["Fr", "2i", 0.049, 0.3262, 0.4029], ["Fr", "2i", 0.0974, 0.6947, 0.1124], ["S", "2i", 0.2086, 0.0117, 0.7093], ["S", "2i", 0.3597, 0.2084, 0.1341], ["S", "2i", 0.3628, 0.9688, 0.8701], ["S", "2i", 0.4206, 0.6116, 0.8332], ["S", "2i", 0.4727, 0.3484, 0.6474], ["S", "2i", 0.5001, 0.1373, 0.604]], "relaxed_in": "r²SCAN+rVV10", "starting_structure": "a guess, made by putting other elements into another crystal's structure, with its cell estimated from like compounds, by learned potentials and a fit to DFT's volumes"}, "values": {"sites": {"Fr1": {"Vzz_1e21_V_per_m2": -9.87, "asymmetry": 0.6}, "Fr2": {"Vzz_1e21_V_per_m2": -12.3, "asymmetry": 0.82}, "S1": {"Vzz_1e21_V_per_m2": -25.1, "asymmetry": 0.63, "Vzz_axis": "at 89° to its shortest bond (to S)", "isotope": "33S", "quadrupole_coupling_size_MHz": 42.2, "highest_NQR_line_MHz": 22.4}, "S2": {"Vzz_1e21_V_per_m2": -25.7, "asymmetry": 0.63, "Vzz_axis": "at 89° to its shortest bond (to S)", "isotope": "33S", "quadrupole_coupling_size_MHz": 43.1, "highest_NQR_line_MHz": 22.9}, "S3": {"Vzz_1e21_V_per_m2": -24.6, "asymmetry": 0.62, "Vzz_axis": "at 89° to its shortest bond (to S)", "isotope": "33S", "quadrupole_coupling_size_MHz": 41.3, "highest_NQR_line_MHz": 22.0}, "S4": {"Vzz_1e21_V_per_m2": 27.1, "asymmetry": 0.19, "Vzz_axis": "towards a neighbouring S", "isotope": "33S", "quadrupole_coupling_size_MHz": 45.5, "highest_NQR_line_MHz": 22.9}, "S5": {"Vzz_1e21_V_per_m2": 27.8, "asymmetry": 0.19, "Vzz_axis": "towards a neighbouring S", "isotope": "33S", "quadrupole_coupling_size_MHz": 46.6, "highest_NQR_line_MHz": 23.5}, "S6": {"Vzz_1e21_V_per_m2": -24.7, "asymmetry": 0.64, "Vzz_axis": "at 86° to its shortest bond (to S)", "isotope": "33S", "quadrupole_coupling_size_MHz": 41.5, "highest_NQR_line_MHz": 22.1}}}, "ground_state": {"method": "r²SCAN+rVV10", "program": "dft", "energy_above_hull_meV_per_atom": 0, "magnetic_order": "none"}, "notes_on_the_results": {"notes": ["By Löwdin's projections, S2's p orbital along the axis of Vzz holds 1.86 electrons, and the two across it 1.15 each on average; S4's p orbital along the axis of Vzz holds 1.04 electrons, and the two across it 1.83 each on average; S5's p orbital along the axis of Vzz holds 1.03 electrons, and the two across it 1.85 each on average. These counts move charge from anions to cations, so they compare only between sites with like neighbours, and to about 0.03 electron. In our tests such counts followed large changes of a gradient, but not always those of about 10%.", "Where the asymmetry is near 1, Vzz's sign and axis say little."]}, "run_times": {"this_property": ["r²SCAN+rVV10 single point with electric field gradients (16 atoms, 84 k-points): 31 s on 16 vCPUs (Intel Xeon).", "r²SCAN+rVV10 single point (16 atoms, 84 k-points): 39 s on 16 vCPUs (Intel Xeon).", "Together these used 19 vCPU-minutes."]}}